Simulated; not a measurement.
{"formula": "Ag2B2SeS3", "space_group": "C2", "property": "point defect", "of": {"defect": "Si on B's site"}, "method": {"name": "r²SCAN supercell at one k-point, searched from several starting structures in PBEsol, corrected for its size, and set against HSE06's band edges", "program": "VASP 6.6.1, with our DFT code for the band edges and the permittivity, and pydefect 0.10.1 for the correction"}, "notes": ["Charges from +1 to −3 were calculated, in a supercell of 48 atoms whose images lie 9.8 Å apart. There, at one mean-value k-point, away from Γ, VASP relaxed 21 defect structures with PBEsol, and then, with r²SCAN, the best at each charge that the defect held. A relaxation stops, often at its first step in the second functional, once it is predicted to gain under 4 meV more in the first or 8 meV in the second, and that gain is counted. One that runs out of steps may have up to 50 meV left. The size correction (after Kumagai and Oba) uses a static permittivity of 9.3 to 10.5 by axis.", "Only the nearest neighbours are listed, so longer bonds may be left out.", "The remaining notes are on the crystal's structure and ground state.", "r²SCAN puts Cu's and Ag's filled d levels too high, so such a compound's gap is typically 0.6 to 1.1 eV too narrow, and can close."], "caution": "Some of these results are doubtful; see the notes after them.", "values": {"stable_charges": null, "transition_levels": null, "formation_energy_with_fermi_level_at_valence_band_top_eV": null, "formation_energy_with_fermi_level_in_mid_gap_eV": null}, "structure": {"cell": {"a": 10.075, "b": 5.472, "c": 5.699, "beta": 121.21}, "sites": [["Ag", "4c", 0.1391, 0, 0.8991], ["B", "4c", 0.1289, 0.463, 0.3893], ["Se", "2a", 0, 0.6348, 0], ["S", "2b", 0, 0.296, 0.5], ["S", "4c", 0.2593, 0.2235, 0.3529]], "relaxed_in": "r²SCAN", "starting_structure": "a guess, made by putting other elements into a known structure and scaling its cell"}, "ground_state": {"method": "r²SCAN", "program": "our DFT code", "energy_above_hull_meV_per_atom": 83, "magnetic_order": "none"}, "notes_on_the_results": {"notes": ["The band edges are HSE06's, by our DFT code, 2.7 eV apart. Aligned by the mean electrostatic potential, HSE06's valence-band top lies 0.46 eV below r²SCAN's, and its conduction-band bottom 0.12 eV above r²SCAN's, whose gap is 2.17 eV with the supercell's settings. Unless it is said below, a deep level stays put while those edges move, so its depth changes by that edge's shift.", "The defect's levels aren't settled, since at a charge of −3 the whole cell rearranged. Started from the same rearrangement, the perfect supercell gains nothing that matters in PBEsol, so the rearrangement is the defect's own, and reaches too far for this cell.", "The study goes on without counting those runs of the defect, so none of the numbers below is settled. As the Fermi level rises through the gap, the defect's charge goes from +1 to −1. (+1/−1) lies 1.79 eV above the valence-band top and 0.96 eV below the conduction-band bottom. It takes more than one electron at once (negative U), and there the charge 0 lies 0.53 eV higher. A missing state could only deepen the donor level.", "At a charge of +1, it has 3 S at 2.12 to 2.15 Å and 1 Se at 2.30 Å, where B had 3 S at 1.94 Å and 1 Se at 2.12 Å. At a charge of −1, it has 3 S at 2.18 to 2.23 Å and 1 Ag at 2.40 Å, where B had 3 S at 1.94 Å and 1 Se at 2.12 Å (of which 1 Se is now 3.67 Å away), and lies 1.6 Å off the site.", "Formation energy, not settled: 1.03 eV with the Fermi level in mid-gap (−0.35 eV at the valence-band top and 0.48 eV at the conduction-band bottom), under the conditions of growth that favour the defect most, with chemical potentials, counted from the elements at 0 K, of −1.36 eV for Si and −0.48 eV for B, in equilibrium with elemental Ag, solid Ag₂Se from the Materials Project, solid B₂S₃ from our own calculations, solid Ag₈SiS₆ from the Materials Project and solid Ag₈SiSe₆ from Alexandria. Where the energy is below zero, the defect would form until it had moved the Fermi level. These energies put the crystal 83 meV per atom above its competing phases of other formulas, so it is taken as level with them, which narrows the chemical potentials' range or fixes them.", "At a charge of −1 and −3 at least one starting structure didn't settle, or rearranged the whole cell, and is left out.", "These further numbers aren't settled. Another state at a charge of −3 isn't counted, since the whole cell rearranged. If it is counted, then by r²SCAN's own states, at +1, 0, −1, −2 and −3, (−1/−3) lies 0.36 eV below the conduction-band bottom. At a charge of 0 the search for a trapped electron found one that is bound by 0.53 eV, but only 19% of it lies on its leading atom. The distortion that traps the electron costs 0.92 eV, so that its light would peak at 1.29 eV."], "on_the_method": {"known_error": "Twenty donors' levels were 0.15 eV from measured ones on average, but the seven deeper than 0.1 eV were 0.4 off and the worst 1.4; formation energies were 0.5 eV off for Schottky and Frenkel pairs, nearly all in halides, and a like calculation of neutral oxygen vacancies was 0.8 eV off."}}, "run_times": {"this_property": ["Our DFT code, r²SCAN single point (8 atoms, 72 k-points): 8 s on 4 vCPUs (Intel Xeon).", "Our DFT code, HSE06 single point with band energies (8 atoms, 75 k-points, bands at 6 k-points): 50 s on 16 vCPUs (Intel Xeon).", "Our DFT code, r²SCAN single point with band energies (8 atoms, 135 k-points, bands at 4 k-points): 12 s on 4 vCPUs (Intel Xeon).", "Our DFT code, r²SCAN DFPT Γ-point phonons, permittivity and Born charges with their ground state (8 atoms, 120 k-points, further k-points of its own for the field's response): 37 s on 16 vCPUs (AMD EPYC).", "pydefect, finite-size charge corrections, 28 runs: 1 to 3 s each on 4 vCPUs, summing to 60 s.", "Its runs, timed or not, include those on the perfect crystal, and any on an element, but not those behind its hull of competing phases."]}}